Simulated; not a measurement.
{"material": "amorphous Si₀.₈Sn₀.₂O₂ on 4H-SiC", "family": "amorphous insulators on GaN and silicon carbide", "design": {"channel": "4H-SiC", "host": "Si", "guest": "Sn", "share": 0.2, "nitrogen": 0}, "what": "one cell of amorphous Si₀.₈Sn₀.₂O₂", "formula": "Sn8O80Si32", "method": "Quenched from the melt with the learned potential PET-MAD, which also gave the vibrations, and relaxed with its cell in r²SCAN (our DFT code). The gap with vibrations is from one snapshot, so its difference from the gap at rest is noisy. A gap is at Γ. It passes over one filled level for every 20 anions, and up to as many empty ones that are spread over fewer than ten atoms. The optical permittivity is from r²SCAN in VASP.", "check_against_measurements": {"summary": "Barriers for holes were compared with 18 photoemission values from three groups, mostly of simple oxides on GaN. A change of insulator within one group's values was 0.63 eV off, against 1.03 eV for predicting no change, but among the metal oxides alone it was hardly better than predicting no change. Barriers for electrons failed the same check (1.6 eV off, no better than no change), and oxynitrides, the interface's own dipole and the other properties are unchecked.", "properties": {"barrier for holes": {"bar": "missed, with an error in a change of 0.63 eV, where 0.5 was allowed and predicting no change gives 1.03", "least_change_taken_as_resolved": "0.65 eV"}}, "failed": {"barrier for electrons": "an error in a change of 1.63 eV, against a bar of 0.50 and 1.60 for predicting no change"}}, "known_limit": "Against 12 measured cases on GaN and SiC, ten of this method's conduction edges were within about 0.8 eV, as often high as low. MgO's was about 3 eV too low, and that of an oxide of Al and Ti 1.5 eV too high. So a change in the barrier for electrons between insulators was no better than predicting none.", "caveats": ["By our own rule, a cell is partly crystallised if its cations' strongest Bragg peak is over half a perfect crystal's. Glassy ones have 0.15 to 0.4 of it, and some lie between.", "The hybrid's gaps of these glasses can miss those of real films by about 2 eV either way. Silica's is 9.9 eV against a measured 8.9 (Afanas'ev and Stesmans, 2000), and MgO's barriers on GaN are 2.3 eV for holes and 0.1 for electrons, against a measured 1.2 and 2.8 (Supardan and colleagues, 2019)."], "quench_ps": 13.8, "partly_crystallised": false, "density_g_cm3": 2.713, "optical_permittivity_zz": 2.266, "gap_ev": {"r2scan": 3.574, "hse06": 4.784, "dielectric_dependent_pbe0": 7.6, "dielectric_dependent_pbe0_with_vibrations": 7.559}, "cations": {"Si": {"anions_around": 4.0, "median_bond_angstrom": 1.62}, "Sn": {"anions_around": 4.25, "median_bond_angstrom": 1.945}}, "largest_force_left_ev_angstrom": 0.036, "structure_from_learned_potential": {"lattice_angstrom": [[12.364, 0.0, 0.0], [0.0, 12.364, 0.0], [0.0, 0.0, 12.364]], "sites_fractional": [["Si", 0.7501, 0.1824, 0.5069], ["O", 0.5289, 0.074, 0.0043], ["Si", 0.7665, 0.54, 0.3871], ["O", 0.3948, 0.1161, 0.7772], ["O", 0.3772, 0.6334, 0.5048], ["O", 0.0882, 0.8736, 0.6586], ["O", 0.1667, 0.2963, 0.4606], ["Si", 0.418, 0.2309, 0.7162], ["O", 0.1527, 0.9131, 0.465], ["Si", 0.7906, 0.0279, 0.3301], ["O", 0.9801, 0.6124, 0.7834], ["O", 0.268, 0.3624, 0.297], ["O", 0.5328, 0.6849, 0.9341], ["O", 0.2677, 0.8885, 0.7697], ["Sn", 0.6409, 0.6393, 0.2012], ["O", 0.7309, 0.6339, 0.9486], ["O", 0.647, 0.5827, 0.3484], ["O", 0.2507, 0.0711, 0.3559], ["O", 0.6754, 0.9822, 0.3689], ["O", 0.204, 0.7359, 0.1388], ["O", 0.1222, 0.2036, 0.7658], ["O", 0.0191, 0.3374, 0.1125], ["O", 0.6575, 0.403, 0.6684], ["O", 0.206, 0.5078, 0.4635], ["O", 0.3274, 0.3093, 0.0454], ["Si", 0.2747, 0.1909, 0.0555], ["Sn", 0.0603, 0.6788, 0.1277], ["O", 0.0743, 0.429, 0.3075], ["Si", 0.9727, 0.8945, 0.2492], ["Si", 0.6742, 0.7569, 0.6378], ["Sn", 0.2819, 0.2217, 0.3745], ["O", 0.8079, 0.2815, 0.5681], ["Sn", 0.2873, 0.4556, 0.0026], ["O", 0.4873, 0.1986, 0.6096], ["O", 0.2411, 0.1374, 0.9394], ["O", 0.7985, 0.6473, 0.1721], ["Si", 0.5129, 0.1873, 0.4837], ["Si", 0.652, 0.7226, 0.8925], ["O", 0.9673, 0.5964, 0.5748], ["O", 0.4887, 0.3024, 0.7974], ["O", 0.3396, 0.7085, 0.8621], ["Si", 0.1271, 0.1283, 0.871], ["Si", 0.7134, 0.9972, 0.6841], ["O", 0.0796, 0.9666, 0.2736], ["Sn", 0.5484, 0.4469, 0.7771], ["O", 0.6521, 0.4421, 0.8996], ["O", 0.8146, 0.4685, 0.2842], ["O", 0.5987, 0.7852, 0.1713], ["Si", 0.8954, 0.6903, 0.5193], ["O", 0.8929, 0.7905, 0.8749], ["Si", 0.4683, 0.0467, 0.1167], ["O", 0.164, 0.191, 0.1286], ["O", 0.8302, 0.9696, 0.7384], ["O", 0.7763, 0.0597, 0.2029], ["Si", 0.2753, 0.7495, 0.2469], ["Si", 0.1007, 0.8198, 0.5402], ["Si", 0.9946, 0.7107, 0.8689], ["Sn", 0.1795, 0.3498, 0.7469], ["Si", 0.1872, 0.9581, 0.3475], ["Si", 0.8676, 0.0445, 0.1104], ["O", 0.4405, 0.9178, 0.1183], ["O", 0.4233, 0.5019, 0.8818], ["Si", 0.4608, 0.6566, 0.6052], ["Si", 0.6955, 0.5151, 0.9958], ["Si", 0.0707, 0.4371, 0.1773], ["O", 0.179, 0.713, 0.5384], ["O", 0.5346, 0.0712, 0.2284], ["O", 0.8657, 0.4516, 0.6866], ["O", 0.4018, 0.7295, 0.218], ["O", 0.6596, 0.8875, 0.6355], ["O", 0.9505, 0.1416, 0.1394], ["O", 0.8244, 0.0427, 0.9878], ["O", 0.6612, 0.7128, 0.7617], ["O", 0.4659, 0.8809, 0.8347], ["O", 0.3538, 0.5949, 0.0413], ["O", 0.4927, 0.8876, 0.325], ["O", 0.9978, 0.7663, 0.2444], ["O", 0.496, 0.0623, 0.4446], ["O", 0.7941, 0.7272, 0.5946], ["Si", 0.5498, 0.0032, 0.3421], ["O", 0.8463, 0.6435, 0.4071], ["O", 0.1003, 0.7864, 0.8482], ["Sn", 0.8091, 0.9223, 0.8876], ["Sn", 0.5029, 0.0315, 0.8541], ["O", 0.0382, 0.1781, 0.956], ["O", 0.7611, 0.4722, 0.4963], ["O", 0.1683, 0.4972, 0.1161], ["O", 0.8805, 0.9319, 0.3355], ["O", 0.2674, 0.8721, 0.2909], ["O", 0.8015, 0.4649, 0.0613], ["O", 0.3569, 0.1154, 0.1226], ["O", 0.978, 0.5372, 0.1664], ["O", 0.0799, 0.448, 0.6767], ["O", 0.5798, 0.7006, 0.5659], ["O", 0.1877, 0.4247, 0.8849], ["O", 0.475, 0.5503, 0.6777], ["O", 0.0118, 0.6518, 0.9845], ["Si", 0.0424, 0.2114, 0.0825], ["Si", 0.4165, 0.6262, 0.9293], ["O", 0.1019, 0.0033, 0.8366], ["O", 0.4285, 0.2574, 0.4142], ["O", 0.8211, 0.1295, 0.4085], ["O", 0.6355, 0.2237, 0.4569], ["Si", 0.138, 0.89, 0.7781], ["O", 0.2387, 0.6657, 0.3392], ["Si", 0.8437, 0.5255, 0.1695], ["Si", 0.4824, 0.8315, 0.2072], ["Si", 0.1781, 0.4059, 0.3864], ["Si", 0.2522, 0.631, 0.4655], ["O", 0.4063, 0.7587, 0.6689], ["O", 0.6459, 0.041, 0.7889], ["O", 0.7237, 0.0865, 0.5918], ["O", 0.9803, 0.7883, 0.498], ["O", 0.6774, 0.8453, 0.9303], ["Si", 0.3701, 0.8091, 0.7833], ["O", 0.9297, 0.9293, 0.129], ["O", 0.3115, 0.2985, 0.677], ["Si", 0.9745, 0.5253, 0.6844], ["Si", 0.7709, 0.4028, 0.6084], ["O", 0.6036, 0.5317, 0.0917]]}, "structure_after_r2scan": {"lattice_angstrom": [[12.731, 0.221, -0.138], [0.221, 12.186, -0.356], [-0.138, -0.356, 12.357]], "sites_fractional": [["Si", 0.7309, 0.1775, 0.5316], ["O", 0.5156, 0.0734, 0.0142], ["Si", 0.7793, 0.5263, 0.374], ["O", 0.3991, 0.1485, 0.7984], ["O", 0.3756, 0.6562, 0.5001], ["O", 0.0754, 0.8874, 0.6559], ["O", 0.1744, 0.3106, 0.4667], ["Si", 0.4178, 0.2362, 0.7068], ["O", 0.1238, 0.9193, 0.458], ["Si", 0.7936, 0.0328, 0.3338], ["O", 0.9715, 0.6187, 0.7831], ["O", 0.2636, 0.3652, 0.3006], ["O", 0.5297, 0.6793, 0.9184], ["O", 0.2564, 0.8707, 0.7566], ["Sn", 0.6441, 0.623, 0.1939], ["O", 0.7258, 0.6286, 0.9439], ["O", 0.6596, 0.5683, 0.3389], ["O", 0.23, 0.0794, 0.3786], ["O", 0.6908, 0.9627, 0.3499], ["O", 0.2025, 0.7507, 0.1435], ["O", 0.1423, 0.2056, 0.7749], ["O", 0.0332, 0.3443, 0.1216], ["O", 0.6694, 0.4596, 0.6474], ["O", 0.2168, 0.5213, 0.4707], ["O", 0.3131, 0.3123, 0.0656], ["Si", 0.273, 0.1886, 0.0727], ["Sn", 0.0701, 0.6802, 0.1271], ["O", 0.0781, 0.45, 0.3189], ["Si", 0.9773, 0.904, 0.2443], ["Si", 0.6739, 0.7469, 0.6345], ["Sn", 0.28, 0.2245, 0.3751], ["O", 0.7897, 0.2785, 0.591], ["Sn", 0.2772, 0.4594, 0.0211], ["O", 0.4301, 0.1648, 0.5919], ["O", 0.248, 0.1301, 0.9535], ["O", 0.7942, 0.646, 0.168], ["Si", 0.4989, 0.1659, 0.4845], ["Si", 0.6463, 0.7159, 0.8879], ["O", 0.9732, 0.5958, 0.5734], ["O", 0.5246, 0.2985, 0.7294], ["O", 0.34, 0.6991, 0.8531], ["Si", 0.1396, 0.1316, 0.8778], ["Si", 0.7027, 0.9891, 0.6967], ["O", 0.0864, 0.9683, 0.2604], ["Sn", 0.5575, 0.4525, 0.754], ["O", 0.6626, 0.4322, 0.8771], ["O", 0.8274, 0.4606, 0.2636], ["O", 0.5799, 0.7551, 0.1425], ["Si", 0.8949, 0.6848, 0.5181], ["O", 0.8981, 0.7898, 0.9126], ["Si", 0.4638, 0.0414, 0.125], ["O", 0.164, 0.1837, 0.1409], ["O", 0.8126, 0.9568, 0.7587], ["O", 0.7857, 0.0803, 0.2135], ["Si", 0.2744, 0.7561, 0.2525], ["Si", 0.0859, 0.8281, 0.5366], ["Si", 0.9977, 0.714, 0.8744], ["Sn", 0.1826, 0.3558, 0.7554], ["Si", 0.178, 0.9633, 0.3531], ["Si", 0.8667, 0.0582, 0.1153], ["O", 0.4326, 0.9123, 0.1202], ["O", 0.4395, 0.4909, 0.8603], ["Si", 0.464, 0.662, 0.5992], ["Si", 0.703, 0.5041, 0.9797], ["Si", 0.072, 0.4503, 0.1893], ["O", 0.1753, 0.7286, 0.5354], ["O", 0.5404, 0.0579, 0.231], ["O", 0.8753, 0.4528, 0.6758], ["O", 0.3934, 0.7259, 0.2173], ["O", 0.6565, 0.8794, 0.636], ["O", 0.9511, 0.154, 0.1343], ["O", 0.8116, 0.048, 0.997], ["O", 0.6628, 0.7058, 0.7572], ["O", 0.4359, 0.8921, 0.8577], ["O", 0.3632, 0.5873, 0.0278], ["O", 0.5129, 0.8668, 0.3141], ["O", 0.9956, 0.772, 0.2373], ["O", 0.5165, 0.0384, 0.4439], ["O", 0.7919, 0.7157, 0.5915], ["Si", 0.566, 0.9834, 0.3352], ["O", 0.8516, 0.6322, 0.403], ["O", 0.0889, 0.7927, 0.8397], ["Sn", 0.8001, 0.9133, 0.9058], ["Sn", 0.4907, 0.0372, 0.8607], ["O", 0.051, 0.1873, 0.9596], ["O", 0.784, 0.4498, 0.4748], ["O", 0.1664, 0.5153, 0.1337], ["O", 0.8962, 0.9497, 0.3374], ["O", 0.2708, 0.8781, 0.3109], ["O", 0.8148, 0.4636, 0.0416], ["O", 0.3577, 0.1196, 0.1438], ["O", 0.9789, 0.5461, 0.1635], ["O", 0.0836, 0.4508, 0.6827], ["O", 0.5807, 0.6935, 0.5592], ["O", 0.1865, 0.4345, 0.8967], ["O", 0.4693, 0.5504, 0.6598], ["O", 0.0415, 0.6487, 0.9776], ["Si", 0.0483, 0.214, 0.0885], ["Si", 0.4204, 0.6135, 0.9129], ["O", 0.1103, 0.0077, 0.839], ["O", 0.4298, 0.2299, 0.3949], ["O", 0.797, 0.1317, 0.4259], ["O", 0.6129, 0.2195, 0.4964], ["Si", 0.1327, 0.8903, 0.7733], ["O", 0.2364, 0.6698, 0.3365], ["Si", 0.8497, 0.5257, 0.1555], ["Si", 0.478, 0.8164, 0.1957], ["Si", 0.1816, 0.4178, 0.3941], ["Si", 0.2536, 0.6464, 0.4646], ["O", 0.4252, 0.7674, 0.6774], ["O", 0.6248, 0.0384, 0.7912], ["O", 0.7221, 0.0777, 0.6099], ["O", 0.9699, 0.7867, 0.4993], ["O", 0.6688, 0.8414, 0.9317], ["Si", 0.3649, 0.8064, 0.7864], ["O", 0.928, 0.9395, 0.1281], ["O", 0.3187, 0.3228, 0.6942], ["Si", 0.977, 0.5277, 0.6821], ["Si", 0.7769, 0.4117, 0.5998], ["O", 0.6165, 0.5119, 0.0777]]}, "run_times": ["r²SCAN and HSE06 on the channel's crystal in our DFT code (8 atoms): 8 s on 16 vCPUs (Intel Xeon).", "melt, quench and vibrations of the glass with PET-MAD, 6 runs (120 atoms): 2,360 to 2,807 s each on 4 vCPUs (AMD EPYC).", "r²SCAN relaxation of the glass in our DFT code, 6 runs (120 atoms): 118 to 1,053 s each on 16 vCPUs (AMD EPYC, Intel Xeon).", "levels of the glass in our DFT code, once with HSE06 and twice with dielectric-dependent PBE0, 6 runs (120 atoms): 264 to 503 s each on 16 vCPUs (AMD EPYC, Intel Xeon).", "melt and quench of the insulator on the channel with PET-MAD, 10 runs (285 atoms): 731 to 1,757 s each on 16 vCPUs (AMD EPYC, Intel Xeon).", "r²SCAN relaxation of the stack in our DFT code, 10 runs (381 atoms): 177 to 493 s each on 16 vCPUs (AMD EPYC, Intel Xeon)."]}